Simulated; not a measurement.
{"formula": "KNiCl3", "space_group": "P6_3/mmc", "property": "a calculation that gave no result", "of": {"calculation": "magnetocrystalline anisotropy", "settings": {"functional": "r2SCAN", "self-consistent": false}}, "method": {"name": "magnetocrystalline anisotropy, for the crystal as relaxed in r²SCAN+U (U = 2.4 eV on Ni)", "program": "dft"}, "notes": ["The remaining notes are on the crystal's structure and ground state.", "In our tests on five chlorides and bromides, the gap in r²SCAN with a U was up to 1.5 eV too narrow.", "r²SCAN+U can choose the wrong magnetic order, or give one to a crystal that really has none."], "structure": {"cell": {"a": 6.862, "c": 5.902}, "sites": [["K", "2c", "1/3", "2/3", 0.25], ["Ni", "2a", 0, 0, 0], ["Cl", "6h", 0.8396, 0.6792, 0.25]], "relaxed_in": "r²SCAN+U (U = 2.4 eV on Ni)", "starting_structure": "a calculated one from the Alexandria database"}, "ground_state": {"method": "r²SCAN+U", "program": "dft", "energy_above_hull_meV_per_atom": 0, "magnetic_order": "antiferromagnetic"}, "notes_on_the_results": {"notes": ["The anisotropy is not settled, since the spins' response to spin–orbit coupling comes out unstable. An unstable response may be the method's fault, or the calculated collinear order may be no minimum."]}, "run_times": {"this_calculation": ["r²SCAN single point with force-theorem magnetic anisotropy, stopped by an error, 3 runs (20 atoms, 24 k-points, spin-polarised): 66 s to 2.0 min each on 16 vCPUs (Intel Xeon), summing to 4.5 min."]}}